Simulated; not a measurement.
{"title": "CCl₄(g) → CCl₃* + Cl*, at the two atoms of one dimer (bare As and bare As) on InAs(001)-β2(2×4)", "sort": "dissociative adsorption", "process": "epitaxy on InAs from the vapour, or its doping, pretreatment or contamination", "equation": "CCl₄(g) → CCl₃* + Cl*", "surface": "InAs(001)-β2(2×4): two As dimers on top and one in a trench. It is clean. The site is the two atoms of one dimer (As and As), which are bare. That dimer is a top one. In the equation, * marks a group on the surface.", "molecules": ["carbon tetrachloride"], "series": [{"series": "dissociative adsorption, as the crystal changes (reaction: CCl₄(g) → CCl₃* + Cl*; face: (001)-β2(2×4); cover of the other sites: none; at the two atoms of one dimer (bare As and bare As))", "what_changes": "the crystal", "here": "InAs"}, {"series": "dissociative adsorption, as the reaction changes (crystal: InAs; face: (001)-β2(2×4); cover of the other sites: none; at the two atoms of one dimer (bare As and bare As))", "what_changes": "the reaction", "here": "CCl₄(g) → CCl₃* + Cl*"}, {"series": "dissociative adsorption, as the face changes (reaction: CCl₄(g) → CCl₃* + Cl*; crystal: InAs; cover of the other sites: none)", "what_changes": "the face", "here": "(001)-β2(2×4), at the two atoms of one dimer (bare As and bare As)"}, {"series": "dissociative adsorption, as the site changes (reaction: CCl₄(g) → CCl₃* + Cl*; crystal: InAs; face: (001)-β2(2×4); cover of the other sites: none)", "what_changes": "the site", "here": "at the two atoms of one dimer (bare As and bare As)"}], "method": {"slab": "The slab has 7 atomic layers, and was built at the bulk's r²SCAN+rVV10 lattice constants. Its lowest two layers are held, as is the underside's ending of H on three dangling bonds in four. The top's reconstruction and cover were chosen, and weren't tested against others. For this record DFT relaxed all but the 56 held atoms of the slab's 124 (In₄₄As₅₆H₂₄), in a periodic cell of 17.20 by 17.20 Å at 90° (2.96 nm²) that is 30 Å high.", "dft": "Plane-wave PAW DFT in our DFT code, with a cutoff of 510 eV (around which the plane waves fade out), the single k-point (0.25, 0.25), Gaussian smearing of 0.02 eV and a dipole correction. Each gas is one molecule in a box, at the same cutoff. Structures were converged on r²SCAN+rVV10's own forces, to 0.03 eV/Å unless a doubt says otherwise, by our optimiser, in which a learned potential only chooses the next point. Each energy is then a single point with a search for lower electronic states, magnetic ones included. The values in HSE06-D3(BJ), rev-vdW-DF2 and RPBE are such single points on r²SCAN+rVV10's structures, and not those methods' own minima or saddles. RPBE has no dispersion term, so can put a state that dispersion binds, as it does a large adsorbed molecule, far too high.", "search": "Paths were searched with the potential PET-MAD (PET-MAD-S 1.6, learned from r²SCAN without spin), with D3(BJ) added. From 2 choices of reacting atoms it relaxed 282 poses with the bonds half made, tried to climb from 0 of them to saddles, and drove the bonds from 30 other starts, and found 20 paths, repeats included. A path, or another reaction altogether, may exist.", "zero_point_terms": "They are harmonic, from the vibrations of 11 atoms at and around the reacting bonds, with all the others held. Each is for r²SCAN+rVV10's own states, and needn't suit a method whose value is between others.", "warnings": "The optimiser's points go through the program's interface for dynamics, which can warn of a trajectory's energy whenever the search jumps to an unrelated structure. A real change of electronic state at a given structure shows against its single point, and is then listed as a doubt."}, "known_errors": ["This sort of step missed our check against measurements. Against 3 measured activation energies of hydrides' and HCl's sticking on Si(001) and Ge(001), with zero-point terms added and the lowest of our mechanisms for each, r²SCAN+rVV10 was off by 0.33 eV on average (98% of their mean size), and too low in each. On the same structures the error was 0.26 eV (77%) in HSE06-D3(BJ), 0.21 eV (62%) in rev-vdW-DF2, 0.19 eV (57%) in RPBE. An apparent activation energy of sticking is only a rough measure of the saddle's energy from the gas.", "In 94 random steps of this kind, a second search with two to four times the tries found a path more than 0.1 eV lower, or one with no barrier, in 6, where barriers averaged 1.0 eV. Six slower ones hadn't ended, and neither search can find a mechanism that wasn't among its routes.", "On our structures, mostly of non-metals, VASP's single points repeated 133 of r²SCAN+rVV10's barriers to 0.008 eV on average (1% of their mean size), and 159 reaction energies to 0.012 eV (1%). A finer k-mesh moved such values by under 0.01 eV on average (under 1%), and by 0.17 eV at most.", "Energies are electronic ones, extrapolated to no smearing, with no zero-point, thermal or entropy terms and no spin–orbit coupling. They hold for this slab and coverage, and the slab's size wasn't varied for this case."], "reacting_bonds": {"where_the_product's_search_began": "CCl₃ goes to a surface As atom and Cl to the other", "bonds_to_form": ["C125–As4", "Cl126–As6"], "bonds_to_break": ["C125–Cl126"], "bonds_free_to_break_or_stay": ["As4–As6"]}, "outcome": "No path for this step was found, so the barrier is unknown. One search ended thus: “The search hadn't ended after 540 DFT calculations.” The product is the lowest that a separate search with the potential found, relaxed by DFT.", "values": [{"quantity": "barrier", "definition": "No path was found.", "eV": null}, {"quantity": "adsorption energy", "definition": "The energy of the adsorbed complex less that of the reactants apart. It's negative where the gas binds, before it reacts. Only places near the reacting sites were searched.", "eV": {"r²SCAN+rVV10": -0.5, "HSE06-D3(BJ)": -0.61, "rev-vdW-DF2": -0.41, "RPBE": 0.22}, "agreement": "The slab's 3 methods with dispersion agree on the sign, and span 0.20 eV, or 40% of r²SCAN+rVV10's value. RPBE, without dispersion, has the opposite sign to r²SCAN+rVV10.", "zero_point_term_to_add_eV": {"r²SCAN+rVV10": 0.01}}, {"quantity": "reaction energy", "definition": "The energy of the surface after the step less that of the reactants apart. It's negative where the step releases energy.", "eV": {"r²SCAN+rVV10": -1.19, "HSE06-D3(BJ)": -1.35, "rev-vdW-DF2": -1.07, "RPBE": -0.16}, "agreement": "The slab's 3 methods with dispersion agree on the sign, and span 0.28 eV, or 24% of r²SCAN+rVV10's value. RPBE, without dispersion, has the same sign as r²SCAN+rVV10.", "zero_point_term_to_add_eV": {"r²SCAN+rVV10": 0.0}}], "states": {"about": "All of these are r²SCAN+rVV10's, unless a key names another method. An atom's number is its place in the cell, and a bonded neighbour is any atom within about 1.3 times the sum of the covalent radii, which at a saddle can be a mere contact. Energies count from the surface before the step, with any arriving gas far away. Bader's charges are left out where their basins were doubtful, and on a slab with covalent bonds between like atoms, where their signs can mislead. Löwdin's are on another scale, and are too positive by the electrons that their orbitals miss, as their mean shows. A slab's gap and edges are those of the whole thin slab at its k-points, surface states and underside included, so they aren't the material's own. Those points omit Γ, so they can overstate even the slab's gap, and serve only to compare states. Where a molecule has no bound empty level, its LUMO is a state of its box. The dipole is the whole cell's, and is positive where its positive end is on top.", "in_order": [{"state": "the surface before the step", "is": "a minimum", "lengths_Å": {"As4–As6": 2.48}, "bonded_neighbours_Å": {"As4": "As6 2.48, In14 2.59, In13 2.71", "As6": "As4 2.48, In17 2.59, In16 2.72"}, "loewdin_charges_e": {"As4": -0.12, "As6": -0.12, "mean of all atoms": 0.03}, "gap_eV": {"r²SCAN+rVV10": 1.1, "HSE06-D3(BJ)": 1.47}, "band_edges_from_the_vacuum_eV": {"r²SCAN+rVV10": {"highest_filled": -5.26, "lowest_empty": -4.15}, "HSE06-D3(BJ)": {"highest_filled": -5.45, "lowest_empty": -3.98}}, "dipole_e_Å": -0.65}, {"state": "the arriving gas", "is": "a molecule of CCl₄", "lengths_Å": {"C125–Cl126": 1.77}, "bonded_neighbours_Å": {"C125": "Cl126 1.77, Cl128 1.77, Cl129 1.77, Cl127 1.77", "Cl126": "C125 1.77"}, "loewdin_charges_e": {"C125": 0.1, "Cl126": 0.04, "mean of all atoms": 0.05}, "homo_lumo_gap_eV": {"r²SCAN+rVV10": 5.31, "HSE06-D3(BJ)": 6.55}}, {"state": "the adsorbed complex", "is": "a minimum off the path, the lowest that was found with the gas whole, which may lie at another site", "energy_eV": -0.5, "lengths_Å": {"C125–Cl126": 1.79, "Cl127–In14": 3.08, "Cl126–As32": 3.1}, "bonded_neighbours_Å": {"In14": "As4 2.60, As31 2.62, As27 2.66", "As32": "As36 2.49, In48 2.65, In45 2.65", "C125": "Cl128 1.76, Cl129 1.76, Cl126 1.79, Cl127 1.81", "Cl126": "C125 1.79", "Cl127": "C125 1.81"}, "loewdin_charges_e": {"In14": 0.33, "As32": -0.17, "C125": 0.07, "Cl126": 0.05, "Cl127": 0.07, "mean of all atoms": 0.03}, "gap_eV": {"r²SCAN+rVV10": 1.11, "HSE06-D3(BJ)": 1.47}, "dipole_e_Å": -0.56}, {"state": "the surface after the step", "is": "a minimum", "energy_eV": -1.19, "lengths_Å": {"C125–As4": 2.01, "Cl126–As6": 2.35, "C125–Cl126": 6.58, "As4–As6": 3.03}, "bonded_neighbours_Å": {"As4": "C125 2.01, In14 2.59, In13 2.68, As6 3.03", "As6": "Cl126 2.35, In17 2.58, In16 2.70, As4 3.03", "C125": "Cl128 1.78, Cl127 1.79, Cl129 1.80, As4 2.01", "Cl126": "As6 2.35"}, "loewdin_charges_e": {"As4": 0.06, "As6": 0.08, "C125": -0.07, "Cl126": -0.31, "mean of all atoms": 0.03}, "gap_eV": {"r²SCAN+rVV10": 1.13, "HSE06-D3(BJ)": 1.5}, "band_edges_from_the_vacuum_eV": {"r²SCAN+rVV10": {"highest_filled": -5.37, "lowest_empty": -4.23}, "HSE06-D3(BJ)": {"highest_filled": -5.57, "lowest_empty": -4.07}}, "dipole_e_Å": -0.83}]}, "structures": {"about": "Positions in Å of the reacting groups and the atoms that hold them, with the vacuum along +z. The slab is periodic in its plane, so two bonded atoms may be printed a cell apart. The minima and saddles are r²SCAN+rVV10's.", "the surface before the step": "As4 8.64 7.35 16.25; As6 8.64 9.83 16.26; In13 6.55 6.69 14.65; In14 10.19 6.61 14.31; In16 6.55 10.51 14.66; In17 10.19 10.58 14.33", "the surface after the step": "As4 8.58 7.45 15.90; As6 8.63 10.44 16.38; In13 6.40 6.59 14.61; In14 10.30 6.49 14.22; In16 6.53 10.57 14.68; In17 10.22 10.65 14.35; C125 8.75 6.25 17.51; Cl126 8.54 12.77 16.65; Cl127 10.38 6.43 18.23; Cl128 7.52 6.76 18.70; Cl129 8.50 4.52 17.11"}, "run_times": ["relaxations with the learned potential PET-MAD and D3(BJ) (124 atoms): 26 s on 8 vCPUs (AMD EPYC).", "search for the step's paths with the learned potential PET-MAD and D3(BJ), 2 runs (129 atoms): 2,834 to 6,692 s each on 16 vCPUs (AMD EPYC).", "r²SCAN+rVV10 relaxation in our DFT code, with the learned potential PET-MAD choosing the steps, 8 runs (124 to 129 atoms): 124 to 814 s each on 16 vCPUs (AMD EPYC, Intel Xeon).", "r²SCAN+rVV10 single point in our DFT code, with a search for lower electronic states, 8 runs (124 to 129 atoms): 300 to 565 s each on 16 vCPUs (AMD EPYC, AMD EPYC 9755, Intel Xeon, Intel Xeon 6975P-C).", "r²SCAN+rVV10 relaxation of a molecule in our DFT code, with the learned potential PET-MAD choosing the steps (5 atoms): 31 s on 8 vCPUs (Intel Xeon).", "r²SCAN+rVV10 single point of a molecule in our DFT code, with a search for lower electronic states (5 atoms): 38 s on 8 vCPUs (Intel Xeon).", "r²SCAN+rVV10 search for saddles and their ends in our DFT code, with the learned potential PET-MAD choosing the steps, 2 runs (129 atoms): 35,485 to 54,044 s each on 16 vCPUs (AMD EPYC, Intel Xeon).", "search for the lowest product with the learned potential PET-MAD and D3(BJ) (129 atoms): 275 s on 16 vCPUs (Intel Xeon).", "rev-vdW-DF2 single point of a molecule in our DFT code, with a search for lower electronic states (5 atoms): 46 s on 8 vCPUs (Intel Xeon).", "RPBE single point of a molecule in our DFT code, with a search for lower electronic states (5 atoms): 25 s on 8 vCPUs (Intel Xeon).", "HSE06-D3(BJ) single point of a molecule in our DFT code, with a search for lower electronic states (5 atoms): 46 s on 8 vCPUs (Intel Xeon).", "rev-vdW-DF2 single point in our DFT code, with a search for lower electronic states, 4 runs (124 to 129 atoms): 211 to 388 s each on 16 vCPUs (AMD EPYC, Intel Xeon, Intel Xeon 6975P-C).", "RPBE single point in our DFT code, with a search for lower electronic states, 4 runs (124 to 129 atoms): 216 to 933 s each on 16 vCPUs (Intel Xeon).", "HSE06-D3(BJ) single point in our DFT code, with a search for lower electronic states (124 atoms): 912 s on 32 vCPUs (AMD EPYC).", "HSE06-D3(BJ) single point in our DFT code, with a search for lower electronic states, 3 runs (129 atoms): 45 to 48 s each on one H100.", "r²SCAN+rVV10 force constants by finite differences in our DFT code, 4 runs (124 to 129 atoms): 2,875 to 4,484 s each on 16 vCPUs (Intel Xeon).", "r²SCAN+rVV10 force constants by finite differences in our DFT code (5 atoms): 193 s on 8 vCPUs (Intel Xeon)."]}